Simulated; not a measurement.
{"formula": "Y2Cu2Ag", "space_group": "P4/mbm", "property": "relaxed structure and formation energy", "method": {"name": "r²SCAN", "program": "dft", "known_error": "On alloys and other crystals with few anions or none in our tests, it missed measured formation enthalpies by 0.05 eV per atom and volumes by 1.5% on average. Its competing phases and elements may have used any of our builds. Put on one zero, their energies agreed within 0.13 meV per atom in nine of ten, but about one magnetic run in fifty ended in another state."}, "notes": ["A learned potential took the relaxation's first steps, and DFT finished it. No distortion of lower symmetry was looked for, except any that an order of spins or orbitals brings, so the crystal may be unstable against one.", "The hull is built from a list of measured and predicted phases of these elements, in the same method. Most of those were relaxed by a learned potential and then loosely by DFT, which in a few left the potential's cell as it was.", "In our tests the cohesive energies of 22 transition metals missed by 0.4 eV per atom on average, and a compound carries its elements' errors in proportion.", "The states at the Fermi level are averaged over about 0.1 eV.", "The formation energy is relative to hcp Y (ferromagnetic in r²SCAN, unlike the real metal; the moments lower that metal by about 40 meV per Y atom), fcc Cu and fcc Ag."], "values": {"formation_energy_eV_per_atom": -0.245, "energy_above_hull_meV_per_atom": 31, "cohesive_energy_eV_per_atom": 4.02, "band_gap_eV": 0.0, "states_at_fermi_level_per_eV_per_atom": 0.85, "unenhanced_sommerfeld_coefficient_mJ_per_K2_per_mol_of_atoms": 1.99, "density_g_per_cm3": 6.74, "volume_Å3_per_atom": 20.34, "magnetic_order": "none", "dimensions_of_bonding": 3, "is_polar": false, "nearest_neighbours_Å": {"Cu–Cu": 2.47, "Y–Cu": 2.83, "Cu–Ag": 2.96}, "neighbours": {"Y": "6 Cu (2 at 2.83 and 4 at 2.91 Å) and 4 Ag at 3.29 Å", "Cu": "1 Cu at 2.47 Å, 6 Y (2 at 2.83 and 4 at 2.91 Å) and 2 Ag at 2.96 Å", "Ag": "4 Cu at 2.96 Å, 8 Y at 3.29 Å and 2 Ag at 3.70 Å"}, "shortest_distances_of_other_pairs_Å": {"Y–Y": 3.7}, "lowest_mixture_of_other_formulas": [{"formula": "YCu2", "space_group": "Imma", "share_of_atoms": 0.6, "formation_energy_eV_per_atom": -0.244, "structure_is_from": "the Materials Project"}, {"formula": "YAg", "space_group": "Pm-3m", "share_of_atoms": 0.4, "formation_energy_eV_per_atom": -0.323, "structure_is_from": "the Materials Project"}], "energy_above_that_mixture_meV_per_atom": 31}, "structure": {"cell": {"a": 7.411, "c": 3.703}, "sites": [["Y", "4g", 0.1784, 0.6784, 0], ["Cu", "4h", 0.3821, 0.8821, 0.5], ["Ag", "2b", 0, 0, 0.5]], "relaxed_in": "r²SCAN", "before_relaxation": {"source": "a calculated one from the Alexandria database", "space_group": "P4/mbm", "cell": {"a": 7.429, "c": 3.77}, "sites": [["Y", "4g", 0.1775, 0.6775, 0], ["Cu", "4h", 0.3811, 0.8811, 0.5], ["Ag", "2b", 0, 0, 0.5]]}}, "notes_on_the_results": {"notes": ["Another structure of this formula, one from Alexandria in space group Cmmm, lies 24 meV per atom below the crystal. That structure has a formation energy of −0.269 eV per atom and 20.4 Å³ per atom, and is listed with 5 atoms in its primitive cell. On its own mesh of k-points, that structure's gap is zero in r²SCAN.", "No lower state came from starting with parallel or opposed spins."]}, "run_times": {"relaxation_and_ground_state": ["The learned potential PET-MAD, first guess at the structure, which DFT may not use (10 atoms): 13 s on 4 vCPUs (AMD EPYC).", "r²SCAN single point, 9 runs (10 atoms): from 6 s (160 k-points, light settings) to 20 s (160 k-points, spin-polarised, light settings) on 4 vCPUs (AMD EPYC), summing to 1.7 min.", "r²SCAN single point, 3 runs (20 atoms, 96 k-points, spin-polarised, light settings): 11 to 15 s each on 16 vCPUs, summing to 41 s.", "r²SCAN relaxation (10 atoms, 180 k-points, 5 steps): 12 s on 4 vCPUs (AMD EPYC).", "r²SCAN single point with band energies (10 atoms, 216 k-points, bands at 131 k-points): 7 s on 16 vCPUs (AMD EPYC).", "Together these used 21 vCPU-minutes."]}}